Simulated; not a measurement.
{"formula": "Cs2CoO3", "space_group": "Cmce", "property": "lattice thermal conductivity", "of": {"temperature_K": 600}, "method": {"name": "the phonons' Boltzmann equation with three-phonon, four-phonon and isotope scattering but none by spins, and wave-like tunnelling between branches, on forces from r²SCAN+U", "program": "The DFT code, phono3py 4.13 and FourPhonon 1.3, with our own scripts for the force constants", "known_error": "In our tests near 300 K, some in PBEsol, crystals that were too anharmonic for this method or had imaginary modes came out at 0.3 to 4 times the measured value."}, "notes": ["The crystal is taken as perfectly ordered, and any mixing of its elements on one kind of site, as in a solid solution, would usually lower the conductivity, and greatly if their masses differ widely.", "The forces are those of the antiferromagnetic state that was calculated, at 0 K. Heat that the spins carry is left out, and so is their scattering of phonons. That scattering would lower the lattice's part, above all where the spins are disordered. In our test at 300 K, MnF₂, MnO and MnTe, and NiO and Fe₂O₃ with a U, came out at 0.7 to 1.4 times their measured conductivities, but Cr₂O₃ at 3.4 times.", "An element's sites are numbered in the order in which the structure lists them.", "Wavevectors q are in the reciprocal axes of the conventional cell.", "The remaining notes are on the crystal's structure and ground state.", "In our tests on oxides, the gap in r²SCAN with a U missed measured ones by 0.5 eV on average, and was about as often too wide as too narrow.", "r²SCAN+U can choose the wrong magnetic order, or give one to a crystal that really has none."], "caution": "Some of these results are doubtful; see the notes after them.", "structure": {"cell": {"a": 5.995, "b": 12.58, "c": 13.794}, "sites": [["Cs", "8f", 0, 0.0562, 0.1395], ["Cs", "8f", 0, 0.1377, 0.574], ["Co", "8f", 0, 0.2396, 0.3239], ["O", "8e", 0.25, 0.2659, 0.25], ["O", "8f", 0, 0.1044, 0.3563], ["O", "8f", 0, 0.1767, 0.9252]], "relaxed_in": "r²SCAN+U (U = 2.3 eV on Co)", "starting_structure": "a calculated one from the Materials Project"}, "values": {"conductivity_W_per_m_K": null}, "ground_state": {"method": "r²SCAN+U", "program": "dft", "energy_above_hull_meV_per_atom": 0, "magnetic_order": "antiferromagnetic"}, "notes_on_the_results": {"notes": ["The conductivity isn't settled, since in displacements as large as thermal motion's at 600 K the cubic forces are 34.5% of the harmonic ones, and we trust force constants of the lattice at rest only up to 30%. The fitted force constants give no imaginary phonon.", "Its phonons' widths are on average 9.9% of their frequencies, where we trust this perturbation theory only up to 8%. Without four-phonon scattering, whose calculated rates are unsure once they are so high, the mean width would be 6.3%. The solution itself came to 0.63 W/(m K), as a mean over directions. That and the figures below may be far off, and count as no values. In our tests, crystals that were too anharmonic mostly came out at 0.4 to 0.9 times their measured conductivities, but CuI at 4 times. The force constants were fitted to the forces in 30 randomly displaced supercells, with Born charges found by perturbation theory with PBEsol+U, on the crystal as relaxed in that, with a U of 3.32 eV on Co.", "By direction, the solution came to 0.94 W/(m K) along a, 0.45 along b and 0.52 along c.", "The heat capacity is 1.82 MJ/(m³ K). In displacements as large as classical thermal motion's, the cubic forces are 34% of the harmonic ones. The strongest bonds set that figure, which says little of a loosely held atom. Over all the modes, most of which carry little heat, the phonons' widths are on average 9.9% of their frequencies, and would be 6.3% without four-phonon scattering. Four-phonon collisions make 24% of the scattering of those that carry the heat.", "Half of the heat is carried by phonons below 29 cm⁻¹, and nine tenths below 260, in a spectrum that reaches 722 and whose widest gap runs from 364 to 599. Half is carried by free paths of over 5.9 nm, in modes that hold 0.78% of the heat capacity. Half is carried by phonons that are faster than 1.6 km/s, and half by those that live longer than 3.8 ps. These medians follow whichever modes still carry the heat, so more scattering can raise them. Those figures are of the mean over directions. In the worst one, half of the heat is carried by modes that hold 0.17% of the heat capacity, and the carriers' velocities have a median component that way of 1.2 km/s, and their lifetimes a median of 6.7 ps. In the best, those are 1.2%, 1.5 km/s and 2.2 ps.", "By frequency, in steps of 50 cm⁻¹ from zero, the shares of the heat are 67, 12, 3, 3, 5, 4 and 3%, with 4% above 350. By branch, counted from the lowest at each wavevector, the first 6 carry 18, 25, 11, 3, 6 and 2%, and the other 66 together 35%.", "These are the 8 modes with the largest shares of the heat on this mesh of 270 wavevectors, each with its number of equivalent wavevectors, its frequency, speed and lifetime, and their joint share: branch 2 at q = (0, 0, 1/3), ×2, 15 cm⁻¹, 1.7 km/s, 46 ps, 5.1%; branch 2 at q = (0, 1/5, 1/3), ×4, 17 cm⁻¹, 1.7 km/s, 24 ps, 3.9%; branch 2 at q = (1/9, 0, 0), ×2, 11 cm⁻¹, 1.8 km/s, 37 ps, 3.1%; branch 1 at q = (1/9, 0, 0), ×2, 11 cm⁻¹, 1.8 km/s, 37 ps, 2.9%; branch 3 at q = (1/9, 1/5, 0), ×4, 29 cm⁻¹, 3.6 km/s, 4.9 ps, 2.7%; branch 1 at q = (1/9, 1/5, 0), ×4, 14 cm⁻¹, 1.7 km/s, 22 ps, 2.6%; branch 3 at q = (0, 1/5, 0), ×2, 16 cm⁻¹, 3.0 km/s, 14 ps, 2.5%; branch 2 at q = (0, 1/5, 0), ×2, 8 cm⁻¹, 1.6 km/s, 47 ps, 2.3%. The modes nearest Γ also stand for the longer waves that the mesh misses, so their shares, and those of the lowest frequencies, depend on the mesh. The four-phonon rates are sampled at random, so the lifetime and share of a mode that is scattered mostly that way can be far off.", "It would be 29% higher without four-phonon scattering, the same with one isotope of each element, and 1% lower by relaxation times, which treat every collision as resisting the flow. Tunnelling between modes gives 36% of it, or 0.23 W/(m K), which is left out of the shares of the heat above. Our own correction for the longest sound waves, which phono3py's mesh samples poorly, gives 10% of the conductivity. In grains of 100 nm, whose walls scatter every phonon, it is 0.57 W/(m K), or 90% as much. That includes 0.23 W/(m K) of tunnelling, which was calculated again with the walls' scattering added to the modes' widths. Of the heat in those grains, tunnelling aside, half is carried below 34 cm⁻¹ and nine tenths below 263, and the lowest three branches carry 46%. With tunnelling, the conductivity within such a grain is 0.86 W/(m K) along a, 0.39 along b and 0.45 along c. Tunnelling isn't calculated again for the mean values without four-phonon scattering and with one isotope of each element, but is held at 0.23 W/(m K).", "By the fitted force constants, the lowest optical mode at Γ is 29 cm⁻¹, with 90% of its kinetic energy on Cs (60% on Cs1 and 30% on Cs2); and the lowest mode of the waves that double the cell, at q = (0, 0, 1/2), is 16 cm⁻¹, moving the atoms mostly along b, with 73% of its kinetic energy on Cs (37% on Cs1 and 36% on Cs2), 15% on Co and 12% on O. Under 40 cm⁻¹ the fit can be off by tens of cm⁻¹, and can hide a weak instability. A mode can be low because its atoms are heavy, so these shares needn't show which atom is held most loosely.", "At 600 K its phonons are strongly damped. Heat then also shifts their frequencies, which is left out, and can change the value by a third or more.", "A separate calculation of its harmonic spectrum, by frozen waves, found no imaginary mode at its own wavevectors."]}, "run_times": {"this_property": ["Drawing of randomly displaced supercells: 3 s on 4 vCPUs (AMD EPYC).", "r²SCAN+U single point, 34 runs (spin-polarised): from 75 s (192 atoms, 1 k-point) to 10 min (240 atoms, 2×2×2 k-mesh) on 16 vCPUs, summing to 91 min.", "PBEsol+U single point (48 atoms, 8 k-points, spin-polarised): 45 s on 4 vCPUs (AMD EPYC).", "PBEsol+U single point (48 atoms, 40 k-points, spin-polarised): 32 s on 16 vCPUs (AMD EPYC).", "PBEsol+U relaxation (48 atoms, 8 k-points, spin-polarised, 6 steps): 23 s on 16 vCPUs (AMD EPYC).", "PBEsol+U single point with band energies, 3 runs (48 atoms, 40 k-points, spin-polarised): from 48 s (bands at 15 k-points) to 83 s (bands at 39 k-points) on 16 vCPUs (AMD EPYC), summing to 3.2 min.", "PBEsol+U DFPT permittivity and Born charges with their ground state (48 atoms, 24 k-points, further k-points of its own for the field's response, spin-polarised): 2.8 min on 16 vCPUs (AMD EPYC).", "phono3py and FourPhonon, phonon Boltzmann transport with three-phonon scattering and randomly sampled four-phonon processes, after a fit of force constants to given forces (24 atoms, 270 three-phonon q-points): 5.8 min on 16 vCPUs (AMD EPYC).", "Together these used 28 vCPU-hours."]}}